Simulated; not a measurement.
{"formula": "VWAsP", "space_group": "Pmn2_1", "property": "orbital make-up of the electronic states", "method": {"name": "r²SCAN, with Löwdin's projections of the states", "program": "our DFT code", "known_error": "In our tests on 61 crystals, our DFT code and VASP agreed within 0.05 eV on a centre and 1 point on a share nine times in ten, but another choice of orbitals often changes a share by 10 to 60% of itself, and typically moves a centre by 0.1 eV, or by 0.3 for an early metal's d and 0.7 for a metal's p."}, "notes": ["Our DFT code projects the states on free atoms' orbitals, made orthogonal by Löwdin's method, and our own script averages over energy, so counts and shares are approximate.", "A shell's centre is the mean energy of the middle 80% of its filled states, over all its element's atoms, and its marks are the means around their 10% and 90% points. Its count includes its share of the bonds, so a formally empty shell has one too.", "Energies are from the Fermi level, and states are counted down to −17 eV. A shell may have gaps between its marks, so its centre is a mean and needn't be a level. Weight in a distant band can pull a mark far out, and the centre too.", "Densities of states are of both spins, and are converged to about 5%, except beside narrow peaks and in dips. Those at the Fermi level are averaged over about 0.1 eV, so beside a steep edge they take in its tail.", "The rest of the states lies in shells that aren't named, such as most elements' outer s, or in no orbital, as between the atoms. Most metals' empty p shells aren't projected on, so their neighbours' counts and shares take in part of that weight.", "These states are calculated without spin–orbit coupling, which would split W 5d.", "The remaining notes are on the crystal's structure and ground state.", "r²SCAN can give a metal moments that are too large, or that the real one lacks, and can choose the wrong order."], "values": {"filled_shells": {"V 3d": {"electrons_per_atom": 4.0, "centre_eV": -2.19, "lower_mark_eV": -5.7, "upper_mark_eV": -0.4}, "W 5d": {"electrons_per_atom": 5.2, "centre_eV": -3.27, "lower_mark_eV": -7.8, "upper_mark_eV": -0.8}, "As 4s": {"electrons_per_atom": 1.6, "centre_eV": -12.08, "lower_mark_eV": -13.6, "upper_mark_eV": -8.0}, "As 4p": {"electrons_per_atom": 3.6, "centre_eV": -4.31, "lower_mark_eV": -7.1, "upper_mark_eV": -2.1}, "P 3p": {"electrons_per_atom": 3.6, "centre_eV": -4.7, "lower_mark_eV": -7.0, "upper_mark_eV": -2.4}}, "states_at_the_fermi_level_per_eV_per_atom": 0.43, "mean_states_per_eV_per_atom_in_ranges_from_the_fermi_level": {"−1.5 to 0 eV": 0.53, "−0.3 to 0 eV": 0.45, "0 to 0.3 eV": 0.56, "0 to 1.5 eV": 0.71}, "shares_at_the_fermi_level_percent": {"V 3d": 52, "W 5d": 33, "P 3p": 5, "As 4p": 5, "the rest": 5}, "states_at_the_fermi_level_per_eV_per_atom_of_its_element": {"V 3d": 0.89, "W 5d": 0.57, "As 4s": 0.008, "As 4p": 0.082, "P 3p": 0.085}}, "structure": {"cell": {"a": 3.319, "b": 5.78, "c": 6.253}, "sites": [["V", "2a", 0, 0.2327, 0], ["W", "2a", 0, 0.7556, 0.1238], ["As", "2a", 0, 0.56, 0.7406], ["P", "2a", 0, 0.0524, 0.3865]], "relaxed_in": "r²SCAN", "starting_structure": "a calculated one, made by putting other elements into a structure from the Materials Project or the Crystallography Open Database and relaxing it with the learned potential PET-OMat"}, "ground_state": {"method": "r²SCAN", "program": "our DFT code", "energy_above_hull_meV_per_atom": 61, "magnetic_order": "antiferromagnetic"}, "notes_on_the_results": {"notes": ["Within 1.5 eV of the Fermi level the density of states, per eV and atom and averaged over about 0.1 eV, is highest (0.99) at +1.15 eV. Within 1.5 eV of the Fermi level it is lowest (0.42) at −0.05 eV."]}, "run_times": {"this_property": ["Our DFT code, r²SCAN single point with density of states (16 atoms, 6×6×6 k-mesh, 1,584-point k-mesh for the density of states, spin-polarised): 3.2 min on 16 vCPUs (AMD EPYC)."]}}